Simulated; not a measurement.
{"formula": "Zr2Cu2Al", "space_group": "Cmmm", "property": "plasma frequency and Fermi velocity", "method": {"name": "r²SCAN", "program": "The DFT code and BoltzTraP2 26.3.1", "known_error": "In our tests on 28 metals, its plasma frequencies missed the measured ones by 13% in the median and were mostly too high, most of all in the magnets Fe and FeSn, at 1.7 and 2.6 times the measured."}, "notes": ["BoltzTraP2 interpolated the bands from 946 irreducible k-points. The sums over the Fermi surface are at 300 K, without spin–orbit coupling. The plasma frequency is Drude's, unscreened. All electrons are taken to have one mean free path λ, which isn't calculated. Correlations that make electrons heavier are left out."], "structure": {"cell": {"a": 4.169, "b": 13.023, "c": 3.106}, "sites": [["Zr", "4i", 0, 0.123, 0], ["Cu", "4j", 0, 0.3028, 0.5], ["Al", "2c", 0.5, 0, 0.5]], "relaxed_in": "r²SCAN", "starting_structure": "a calculated one from the Materials Project"}, "values": {"plasma_frequency_eV": 4.09, "rms_fermi_velocity_1e5_m_per_s": 3.91, "resistivity_times_mean_free_path_1e-16_ohm_m2": 12.2, "lowest_plasma_frequency_eV": 3.49, "highest_plasma_frequency_eV": 4.92, "resistivity_times_mean_free_path_along_best_axis_1e-16_ohm_m2": 8.5, "resistivity_times_mean_free_path_along_worst_axis_1e-16_ohm_m2": 16.1}, "ground_state": {"method": "r²SCAN", "program": "dft", "energy_above_hull_meV_per_atom": 33, "magnetic_order": "none"}, "notes_on_the_results": {"notes": ["The plasma frequency is 4.92 eV along c, 3.70 along a and 3.49 along b, with a root mean square of 4.09. On their own k-mesh, these sums have 0.70 states per eV and atom at the Fermi level.", "The resistivity times λ is 8.50 × 10⁻¹⁶ Ω m² along c, 14.9 along a and 16.1 along b, with a harmonic mean of 12.2."]}, "run_times": {"this_property": ["r²SCAN single point with band energies, 4 runs (5 atoms, 576 k-points): from 14 s (bands at 156 k-points) to 20 s (bands at 320 k-points) on 4 vCPUs (AMD EPYC), summing to 72 s.", "r²SCAN single point with band energies (5 atoms, 576 k-points, bands at 946 k-points): 11 s on 16 vCPUs (AMD EPYC).", "BoltzTraP2, band interpolation and Boltzmann transport, 3 runs (5 atoms): from 5 s (4 bands, 156 irreducible k-points) to 8 s (5 bands, 946 irreducible k-points) on 4 vCPUs (AMD EPYC), summing to 19 s.", "Together these used 9.0 vCPU-minutes."]}}